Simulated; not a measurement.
{"formula": "Rb2VAs2", "space_group": "Ibam", "property": "band gap", "method": {"name": "HSE06, without phonons or spin–orbit coupling", "program": "dft", "known_error": "In our tests on 44 magnetic insulators of 3d metals, HSE06 missed the measured gap, mostly an edge of absorption, by 0.7 eV on average, and was usually too wide."}, "notes": ["Whether the gap is direct is judged in the zone of the magnetic cell, which is twice as large as the crystal's primitive cell and folds its bands.", "HSE06 can open a false gap in a magnetic chalcogenide, pnictide or intermetallic compound of V, Cr, Fe, Co or Ni that is really a metal, or make a real gap far too wide: in one of our tests three times the measured one.", "The remaining notes are on the crystal's structure and ground state.", "r²SCAN+rVV10 can choose the wrong magnetic order, or give one to a crystal that really has none."], "caution": "The crystal's structure or ground state is in some doubt; see the notes after the results.", "structure": {"cell": {"a": 7.415, "b": 13.797, "c": 6.254}, "sites": [["Rb", "8j", 0.1514, 0.3478, 0], ["V", "4a", 0, 0, 0.25], ["As", "8j", 0.1747, 0.0947, 0]], "relaxed_in": "r²SCAN+rVV10", "starting_structure": "a calculated one from the Open Quantum Materials Database"}, "values": {"band_gap_eV": 0.82, "gap_type": "direct", "least_direct_gap_eV": 0.82}, "ground_state": {"method": "r²SCAN+rVV10", "program": "dft", "energy_above_hull_meV_per_atom": 0, "band_gap_eV": 0.21, "magnetic_order": "antiferromagnetic"}, "notes_on_the_results": {"notes": ["The remaining notes are on the crystal's structure and ground state.", "Calculated moments can open a gap as narrow as this crystal's in one that is really a metal, as r²SCAN's do in TaSe₂, though a real gap may also be wider."]}, "run_times": {"this_property": ["HSE06 single point with band energies, 2 runs (20 atoms, 15 k-points, spin-polarised): 68 s (bands at 5 k-points) and 2.0 min (bands at 6 k-points) on 16 vCPUs (Intel Xeon).", "HSE06 single point (20 atoms, 15 k-points, spin-polarised): 87 s on 16 vCPUs (Intel Xeon).", "Together these used 73 vCPU-minutes."]}}